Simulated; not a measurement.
{"formula": "Y3Ge4", "space_group": "Cmcm", "property": "phonon spectrum", "method": {"name": "harmonic phonons by finite displacements in r²SCAN", "program": "Our DFT code for the forces and phonopy 4.13 for the interpolation, with our own scripts for the force constants and sums", "known_error": "In our tests of r²SCAN, 11 of 136 crystals with a measured structure had an imaginary mode, and in 7 crystals whose lowest mode was at 20i to 73i cm⁻¹, VASP's lay within 9 cm⁻¹ of it."}, "notes": ["The force constants are from frozen waves at 12 distinct wavevectors, on a superlattice that is at least 16 Å across.", "The k-mesh stands for a supercell 43 Å across, and not the 48 or more that we aim at in a metal, to keep within our limits on one calculation's memory and time.", "The electrons are smeared by 0.15 eV, which weakens any anomaly that comes from the Fermi surface.", "The zone's boundary is listed only where a wave doubles the cell.", "In a metal an imaginary mode can depend on the functional: in our test on a compound without moments, one of about 70i cm⁻¹ in r²SCAN was a real 75 in PBEsol.", "The k-points can move a metal's low modes far: in our tests a denser mesh raised one by half in one metal, and made a large imaginary one real in another.", "The dispersion's lines are in the reciprocal axes of the conventional cell, and run from Γ up to the wave that doubles the primitive cell. A point with * is interpolated, which is least sure for the lowest branches, and can make a real mode imaginary.", "A negative frequency is an imaginary one.", "Wavevectors q are in the reciprocal axes of the conventional cell. After ≡ comes the shortest equivalent one."], "caution": "Some of these results are doubtful; see the notes after them.", "structure": {"cell": {"a": 4.076, "b": 10.673, "c": 14.266}, "sites": [["Y", "4c", 0, 0.0459, 0.25], ["Y", "8f", 0, 0.3308, 0.0966], ["Ge", "4a", 0, 0, 0], ["Ge", "4c", 0, 0.7729, 0.25], ["Ge", "8f", 0, 0.3797, 0.6091]], "relaxed_in": "r²SCAN", "starting_structure": "a calculated one from the Materials Project"}, "values": {"has_imaginary_modes": true, "most_imaginary_frequency_cm-1": -48, "most_imaginary_at": "q = (1/2, 0, 0)", "highest_frequency_cm-1": 222, "optical_frequencies_at_gamma_cm-1": [56, 61, 62, 70, 73, 82, 97, 109, 111, 112, 112, 119, 123, 129, 132, 136, 137, 138, 150, 154, 154, 156, 156, 157, 161, 166, 168, 170, 180, 181, 182, 190, 194, 196, 205, 212, 218, 220, 222], "frequencies_at_zone_boundary_cm-1": {"q = (1/2, 1/2, 0)": [-47, -40, 93, 95, 96, 102, 104, 105, 111, 113, 116, 118, 120, 123, 124, 127, 129, 134, 134, 134, 142, 146, 148, 153, 160, 162, 163, 168, 171, 181, 181, 182, 182, 193, 194, 195, 196, 196, 197, 205, 210, 212], "q = (1/2, 1/2, 1/2)": [-45, -45, 94, 94, 97, 97, 106, 106, 113, 113, 117, 117, 120, 120, 123, 123, 126, 126, 139, 139, 148, 148, 152, 152, 156, 156, 166, 166, 175, 175, 181, 181, 187, 187, 195, 195, 196, 196, 202, 202, 211, 211], "q = (0, 0, 1/2)": [33, 33, 38, 38, 51, 51, 70, 70, 92, 92, 98, 98, 112, 112, 128, 128, 134, 134, 140, 140, 141, 141, 149, 149, 158, 158, 165, 165, 166, 166, 169, 169, 182, 182, 194, 194, 201, 201, 215, 215, 221, 221], "q = (1, 0, 0) ≡ (0, 1, 0)": [53, 59, 66, 77, 80, 90, 100, 101, 107, 109, 109, 111, 114, 115, 123, 125, 128, 134, 137, 140, 141, 142, 145, 153, 153, 153, 154, 170, 170, 170, 175, 178, 182, 186, 188, 188, 191, 196, 205, 206, 209, 209], "q = (1, 0, 1/2) ≡ (0, 1, 1/2)": [55, 55, 80, 80, 86, 86, 91, 91, 105, 105, 113, 113, 119, 119, 125, 125, 127, 127, 135, 135, 146, 146, 146, 146, 150, 150, 167, 167, 168, 168, 174, 174, 185, 185, 188, 188, 191, 191, 204, 204, 211, 211]}, "dispersion_cm-1": {"(ζ, 0, 0)": {"ζ = 0": [0, 0, 0, 56, 61, 62, 70, 73, 82, 97, 109, 111, 112, 112, 119, 123, 129, 132, 136, 137, 138, 150, 154, 154, 156, 156, 157, 161, 166, 168, 171, 180, 181, 182, 190, 194, 196, 205, 212, 218, 220, 222], "ζ = 1/2": [-48, -40, 94, 96, 97, 99, 105, 108, 109, 114, 115, 116, 119, 120, 125, 126, 129, 132, 134, 139, 143, 144, 149, 155, 158, 162, 169, 169, 174, 176, 176, 183, 184, 186, 188, 196, 196, 200, 201, 203, 211, 211], "ζ = 1": [53, 59, 66, 77, 80, 90, 100, 101, 107, 109, 109, 111, 114, 115, 123, 125, 128, 134, 137, 140, 141, 142, 145, 153, 153, 153, 154, 170, 170, 170, 175, 178, 182, 186, 188, 188, 191, 196, 205, 206, 209, 209]}, "(0, ζ, 0)": {"ζ = 0": [0, 0, 0, 56, 61, 62, 70, 73, 82, 97, 109, 111, 112, 112, 119, 123, 129, 132, 136, 137, 138, 150, 154, 154, 156, 156, 157, 161, 166, 168, 171, 180, 181, 182, 190, 194, 196, 205, 212, 218, 220, 222], "ζ = 1/2": [42, 47, 56, 62, 75, 79, 84, 88, 89, 104, 104, 111, 115, 121, 124, 126, 130, 131, 132, 135, 137, 139, 141, 151, 156, 160, 161, 166, 168, 169, 173, 179, 181, 188, 189, 191, 195, 202, 206, 209, 213, 219], "ζ = 1": [53, 59, 66, 77, 80, 90, 100, 101, 107, 109, 109, 111, 114, 115, 123, 125, 128, 134, 137, 140, 141, 142, 145, 153, 153, 153, 154, 170, 170, 170, 175, 178, 182, 186, 188, 188, 191, 196, 205, 206, 209, 209]}, "(0, 0, ζ)": {"ζ = 0": [0, 0, 0, 56, 61, 62, 70, 73, 82, 97, 109, 111, 112, 112, 119, 123, 129, 132, 136, 137, 138, 150, 154, 154, 156, 156, 157, 161, 166, 168, 171, 180, 181, 182, 190, 194, 196, 205, 212, 218, 220, 222], "ζ = 1/4*": [17, 20, 27, 47, 55, 60, 65, 85, 86, 86, 99, 109, 112, 113, 124, 130, 130, 131, 137, 137, 139, 149, 149, 152, 158, 158, 158, 163, 167, 167, 170, 174, 181, 182, 193, 195, 196, 204, 213, 217, 220, 221], "ζ = 1/2": [33, 33, 38, 38, 51, 51, 70, 70, 92, 92, 98, 98, 112, 112, 128, 128, 134, 134, 140, 140, 141, 141, 149, 149, 158, 158, 165, 165, 166, 166, 169, 169, 182, 182, 194, 194, 201, 201, 215, 215, 221, 221]}}, "density_of_states": {"bin_width_cm-1": 20, "percent_of_modes": [0, 1, 2, 3, 9, 13, 17, 14, 13, 15, 11, 0], "percent_imaginary": 2.1}, "mean_frequency_cm-1": null, "zero_point_energy_meV_per_atom": null, "vibrational_entropy_J_per_K_mol_atoms": null, "isochoric_heat_capacity_J_per_K_mol_atoms": null}, "ground_state": {"method": "r²SCAN", "program": "our DFT code", "energy_above_hull_meV_per_atom": 1, "magnetic_order": "none"}, "notes_on_the_results": {"notes": ["The imaginary modes weren't calculated again with more k-points, although too few can make one where the bands are steep.", "There are imaginary modes at 4 of the 12 wavevectors that were calculated. The lowest calculated mode is 48i cm⁻¹ at q = (1/2, 0, 0). It has 99% of its kinetic energy on Ge. Ge moves furthest. So the crystal, as calculated, would distort at 0 K, unless zero-point motion prevents it. Heat can make such a structure stable, which harmonic phonons can't show.", "The sums over the modes don't count as values, since they need every mode to be real. With every imaginary mode, which is 2.1% of all, taken as a real one of the same size, the sums over the zone give a mean frequency of 142 cm⁻¹, a zero-point energy of 26.3 meV per atom, and at 298 K an entropy of 36.8 and a heat capacity of 23.9 J/(K·mol of atoms)."]}, "run_times": {"this_property": ["Our DFT code, r²SCAN single point, 132 runs: from 28 s (14 atoms, 256 k-points) to 3.9 min (56 atoms, 64 k-points) on 16 vCPUs (AMD EPYC), summing to 5.0 h.", "phonopy, phonon spectrum and thermal properties from given force constants (14 atoms): 3 s on 4 vCPUs (AMD EPYC).", "phonopy, phonon density of states from given force constants (14 atoms): 3 s on 4 vCPUs (AMD EPYC).", "phonopy, phonon dispersion from given force constants (14 atoms): 3 s on 4 vCPUs (AMD EPYC).", "Together these used 79 vCPU-hours."]}}